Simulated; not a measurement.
{"formula": "Ca2Cu2Ge", "space_group": "C2/c", "property": "orbital make-up of the electronic states", "method": {"name": "r²SCAN, with Löwdin's projections of the states", "program": "our DFT code", "known_error": "In our tests on 61 crystals, our DFT code and VASP agreed within 0.05 eV on a centre and 1 point on a share nine times in ten, but another choice of orbitals often changes a share by 10 to 60% of itself, and typically moves a centre by 0.1 eV, or by 0.3 for an early metal's d and 0.7 for a metal's p."}, "notes": ["Our DFT code projects the states on free atoms' orbitals, made orthogonal by Löwdin's method, and our own script averages over energy, so counts and shares are approximate.", "A shell's centre is the mean energy of the middle 80% of its filled states, over all its element's atoms, and its marks are the means around their 10% and 90% points. Its count includes its share of the bonds, so a formally empty shell has one too.", "Energies are from the Fermi level, and states are counted down to −12 eV, or −17 for Ge 4s and Ge 4p. A shell may have gaps between its marks, so its centre is a mean and needn't be a level. Weight in a distant band can pull a mark far out, and the centre too.", "Densities of states are of both spins, and are converged to about 5%, except beside narrow peaks and in dips. Those at the Fermi level are averaged over about 0.1 eV, so beside a steep edge they take in its tail.", "The rest of the states lies in shells that aren't named, such as most elements' outer s, or in no orbital, as between the atoms. Most metals' empty p shells aren't projected on, so their neighbours' counts and shares take in part of that weight.", "The empty d shell of Ca is projected on for the shares, and not for the counts.", "The d shell of Ca is wide enough to take in part of the neighbours' states, so its weight at the Fermi level can be too high."], "structure": {"cell": {"a": 9.317, "b": 5.513, "c": 7.942, "beta": 103.02}, "sites": [["Ca", "8f", 0.1521, 0.1316, 0.154], ["Cu", "8f", 0.1315, 0.3688, 0.5], ["Ge", "4e", 0, 0.6405, 0.25]], "relaxed_in": "r²SCAN", "starting_structure": "a calculated one from the Alexandria database"}, "values": {"filled_shells": {"Cu 3d": {"electrons_per_atom": 9.8, "centre_eV": -3.32, "lower_mark_eV": -3.9, "upper_mark_eV": -2.6}, "Ge 4s": {"electrons_per_atom": 1.7, "centre_eV": -8.69, "lower_mark_eV": -9.6, "upper_mark_eV": -3.5}, "Ge 4p": {"electrons_per_atom": 4.1, "centre_eV": -2.63, "lower_mark_eV": -5.0, "upper_mark_eV": -0.7}}, "states_at_the_fermi_level_per_eV_per_atom": 0.24, "mean_states_per_eV_per_atom_in_ranges_from_the_fermi_level": {"−1.5 to 0 eV": 0.39, "−0.3 to 0 eV": 0.17, "0 to 0.3 eV": 0.54, "0 to 1.5 eV": 0.56}, "shares_at_the_fermi_level_percent": {"Ca 3d": 45, "Ge 4p": 13, "Cu 3d": 7, "Ge 4s": 1, "the rest": 33}, "states_at_the_fermi_level_per_eV_per_atom_of_its_element": {"Ca 3d": 0.27, "Cu 3d": 0.041, "Ge 4s": 0.018, "Ge 4p": 0.16}}, "ground_state": {"method": "r²SCAN", "program": "our DFT code", "energy_above_hull_meV_per_atom": 78, "magnetic_order": "none"}, "notes_on_the_results": {"notes": ["Within 1.5 eV of the Fermi level the density of states, per eV and atom and averaged over about 0.1 eV, is highest (0.97) at +1.35 eV. Within 1.5 eV of the Fermi level it is lowest (0.16) at −0.10 eV."]}, "run_times": {"this_property": ["Our DFT code, r²SCAN single point with density of states, 2 runs (10 atoms, 320 k-points, 1,764-point k-mesh for the density of states): 42 to 45 s each on 16 vCPUs (AMD EPYC).", "Of these, the runs added for the analysis of the shells (methods run: r²SCAN) used 12 vCPU-minutes.", "Of these, the runs added for the analysis of the Fermi level (methods run: r²SCAN) used 11 vCPU-minutes.", "A calculation may also rest on runs that weren't added for it."]}}